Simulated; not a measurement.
{"formula": "Fe", "space_group": "Im-3m", "property": "the elastic constants, and the bulk, shear and Young's moduli", "method": {"name": "small strains, starting from the crystal as relaxed in PBE", "program": "our DFT code", "run_in": "PBE", "as_run": ["Our DFT code strained the relaxed crystal, in PBE."], "in_general": "The cell is strained slightly along each independent direction, its atoms are relaxed, and the elastic constants are read from the stresses, in the ground state's own method and magnetic order. The moduli are Hill's means for a dense polycrystal at 0 K. They say how a perfect crystal gives at first, and nothing of when it yields or breaks. Our DFT code, VASP or ABINIT gives the forces and stresses, and our own scripts fit the constants to them. Outside our DFT code they also relax the atoms, and they correct VASP's stress for its cutoff."}, "notes": ["Our DFT code strained the relaxed crystal, in PBE."], "structure": {"cell": {"a": 2.832}, "sites": [["Fe", "2a", 0, 0, 0]], "relaxed_in": "PBE", "starting_structure": "a measured one from the Crystallography Open Database"}, "values": {"bulk_modulus_in_GPa": 197, "shear_modulus_in_GPa": 87, "Young's_modulus_in_GPa": 227}, "notes_on_the_results": {"notes": ["Elastic constants in GPa (atoms relaxed under strains of about 2%): C₁₁ = 284, C₁₂ = 153, C₄₄ = 105.", "A polycrystal, by Hill's mean: bulk modulus 197 GPa, shear modulus 86.9 GPa, Young's modulus 227 GPa, Poisson's ratio 0.31."]}, "run_times": {"this_calculation": ["Our DFT code, PBE relaxation in a fixed cell for the elastic constants, 2 runs (1 atom, 33×33×33 k-mesh, spin-polarised, 1 step): 11 to 15 s each on 16 vCPUs (AMD EPYC).", "Our DFT code, PBE relaxation in a fixed cell for the elastic constants (1 atom, 33×33×33 k-mesh, spin-polarised, 1 step): 5 s on 4 vCPUs (AMD EPYC).", "Together these used 7.3 vCPU-minutes."]}}